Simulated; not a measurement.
{"formula": "AlTi3N4", "space_group": "Pm-3m", "property": "core-level shift in X-ray photoemission", "of": {"line": "Al 2p", "reference": "aluminium, in space group 225"}, "method": {"name": "r²SCAN without spin–orbit coupling, with a core electron lifted to the Fermi level on one atom in a supercell of 64 atoms, and the valence electrons relaxed (ΔSCF). Our own script subtracts the reference crystal's result", "program": "VASP 6.6.1", "known_error": "In our tests on 43 lines of metals it missed the measured shifts by 0.3 eV on average, and Pd's and Pt's in intermetallics were about 0.6 too high."}, "notes": ["A positive shift is a higher binding energy than the reference's. The initial-state part is from the level's depth in the ground state, and the screening part is positive where the hole is screened less well than in the reference. Satellites, vibrations and surfaces are left out.", "The level's depth is from the crystal's own cell, and the screening part from two runs of the supercell with the same settings, with the hole and without. There the hole's atom is a species of its own, and the others may have softer PAW files.", "The reference was calculated at its measured structure."], "structure": {"cell": {"a": 4.201}, "sites": [["Al", "1a", 0, 0, 0], ["Ti", "3c", 0, 0.5, 0.5], ["N", "1b", 0.5, 0.5, 0.5], ["N", "3d", 0.5, 0, 0]], "relaxed_in": "r²SCAN", "starting_structure": "an ordered model of a disordered alloy, made by putting other elements into a structure from the Materials Project or the Crystallography Open Database and relaxing it with the learned potential PET-OMat"}, "values": {"binding_energy_from_the_fermi_level_eV": 75.59, "binding_energy_shift_eV": 2.89, "initial_state_part_eV": 2.01, "screening_part_eV": 0.88, "counted_from": "the Fermi level", "reference_counted_from": "the Fermi level"}, "ground_state": {"method": "r²SCAN", "program": "our DFT code", "energy_above_hull_meV_per_atom": 169, "magnetic_order": "none"}, "run_times": {"this_property": ["VASP, r²SCAN ground state with its core levels, 2 runs: 12 s (1 atom, 23×23×23 k-mesh) and 28 s (8 atoms, 1,372 k-points) on 16 vCPUs.", "VASP, r²SCAN ΔSCF core-level binding energy from a ground state and a core-hole run, 2 runs: 77 s (27 atoms, 4×4×4 k-mesh) and 7.3 min (64 atoms, 54 k-points) on 16 vCPUs (AMD EPYC).", "Together these used 2.5 vCPU-hours.", "Its runs, timed or not, include those on its reference."]}}